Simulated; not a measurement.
{"formula": "C16H14Cl3N3O", "space_group": "P-1", "property": "spin–orbit splittings at the band edges", "method": {"name": "r²SCAN with spin–orbit coupling", "program": "dft", "known_error": "In our tests on 11 semiconductors with no atom heavier than tellurium, r²SCAN's split-off energies were typically 5% under the measured ones (in Carrier and Wei, arXiv:cond-mat/0403409), while its gaps are usually too narrow, and its spin splittings have had only one test against measurement (Sakano et al., arXiv:1205.3005)."}, "notes": ["The bands, and so the gap, were made self-consistent with spin–orbit coupling, with no atom moved.", "The crystal has an inversion, which with time reversal keeps every level twofold, so no band's spins are split.", "Coordinates of k are in the reciprocal axes of the conventional cell.", "The remaining notes are on the crystal's structure and ground state.", "In a crystal of molecules, the gap in r²SCAN+rVV10 was typically 35 to 45% narrower than by G₀W₀ in our tests."], "structure": {"cell": {"a": 7.569, "b": 9.478, "c": 10.832, "alpha": 89.54, "beta": 87.98, "gamma": 90.09}, "sites": [["C", "2i", 0.0316, 0.2609, 0.0746], ["C", "2i", 0.0177, 0.5547, 0.2989], ["C", "2i", 0.0407, 0.7967, 0.5408], ["C", "2i", 0.0337, 0.3164, 0.3942], ["C", "2i", 0.0548, 0.0957, 0.7838], ["C", "2i", 0.0407, 0.0186, 0.1563], ["C", "2i", 0.0649, 0.5639, 0.6368], ["C", "2i", 0.0512, 0.8537, 0.8639], ["C", "2i", 0.2045, 0.2491, 0.0333], ["C", "2i", 0.2177, 0.7896, 0.5045], ["C", "2i", 0.2313, 0.0745, 0.7442], ["C", "2i", 0.2189, 0.0107, 0.1136], ["C", "2i", 0.2441, 0.5622, 0.5984], ["C", "2i", 0.2983, 0.1237, 0.0532], ["C", "2i", 0.3099, 0.9468, 0.766], ["C", "2i", 0.3205, 0.6725, 0.5314], ["H", "2i", 0.0401, 0.1137, 0.4823], ["H", "2i", 0.044, 0.6435, 0.9392], ["H", "2i", 0.1537, 0.7604, 0.2046], ["H", "2i", 0.1543, 0.5446, 0.2648], ["H", "2i", 0.2689, 0.3358, 0.9837], ["H", "2i", 0.3071, 0.1594, 0.7014], ["H", "2i", 0.288, 0.7457, 0.8416], ["H", "2i", 0.2944, 0.9149, 0.1279], ["H", "2i", 0.3223, 0.4712, 0.6232], ["H", "2i", 0.3903, 0.6112, 0.9845], ["H", "2i", 0.4344, 0.1172, 0.019], ["H", "2i", 0.4464, 0.9263, 0.7387], ["H", "2i", 0.4577, 0.6692, 0.5002], ["H", "2i", 0.4352, 0.52, 0.8663], ["O", "2i", 0.3593, 0.5957, 0.8986], ["N", "2i", 0.0238, 0.7782, 0.2318], ["N", "2i", 0.0679, 0.3287, 0.7123], ["N", "2i", 0.224, 0.841, 0.8239], ["Cl", "2i", 0.2574, 0.3068, 0.3547], ["Cl", "2i", 0.3116, 0.9314, 0.4248], ["Cl", "2i", 0.4242, 0.6715, 0.1728]], "relaxed_in": "r²SCAN+rVV10", "starting_structure": "a measured one from the Crystallography Open Database"}, "values": {"r²SCAN_gap_without_the_coupling_eV": 2.28, "r²SCAN_gap_with_the_coupling_eV": 2.28, "valence_top_at": "near k = (0.09, −0.14, 0.3)", "conduction_bottom_at": "near k = (0.42, 0.08, −0.25)", "valence_spin_splitting_meV": 0, "valence_spin_splitting_coefficient_α_eV_Å": 0, "conduction_spin_splitting_meV": 0, "conduction_spin_splitting_coefficient_α_eV_Å": 0}, "ground_state": {"method": "r²SCAN+rVV10", "program": "dft", "energy_above_hull_meV_per_atom": 288, "magnetic_order": "none"}, "notes_on_the_results": {"notes": ["Without the coupling, neither edge is a threefold level that lies clear of the other bands, so no split-off energy is given."]}, "run_times": {"this_property": ["r²SCAN single point, 2 runs (74 atoms): 7 s (12 k-points) and 21 s (48 k-points) on 16 vCPUs (AMD EPYC).", "r²SCAN single point with band energies, 3 runs (74 atoms, 12 k-points): from 14 s (bands at 30 k-points) to 43 s (bands at 60 k-points) on 16 vCPUs, summing to 88 s.", "r²SCAN+SOC single point with band energies (74 atoms, 12 k-points, with a search for the band edges over many further k-points): 28 s on 16 vCPUs (AMD EPYC).", "Together these used 38 vCPU-minutes."]}}